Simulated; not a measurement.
{"step": "SiCl2* → SiCl* + Cl*", "face": "δ-Ni₂Si(100)", "about": "Part of a network of reactions for the thermal atomic layer deposition of Ni2Si on itself. The slab was cut from the crystal at rev-vdW-DF2's lattice (a = 5.016, b = 3.715, c = 7.040 Å), and is 6.9 Å thick, with its lowest 44% of atoms held and Ni outermost. In rev-vdW-DF2 it had the lowest surface energy, by only 1 to 3%, of 57 endings of 9 low-index faces that aren't polar, each in its smallest cell, at chemical potentials midway between those of the film's equilibria with its two neighbouring solids. In rev-vdW-DF2's tests of this slab with Cl, CO and an adatom, a finer k-mesh than the energies' moved an energy of adsorption by up to 0.007 eV (0.5%), a wider cell (where the site was the same) by 0.009 eV (0.7%), and more held layers by 0.07 eV (5.0%), where the percentages are of those energies' mean size. The film is taken to be this form of the crystal, though it may grow in another, or be amorphous.", "method": "Plane-wave PAW DFT in our DFT code. rev-vdW-DF2 made the structures and vibrations, from starts that learned potentials proposed, and r²SCAN+rVV10, optB88-vdW and RPBE are single points on those structures. optB88-vdW is close kin to rev-vdW-DF2, so their agreement shows little, and RPBE has no dispersion, so it binds large fragments too weakly. A star marks what is adsorbed. Each fragment is alone in its cell on a clean face, where a film that grows is crowded and rough. Energies are electronic, with no zero-point energy unless they say so. The slab is Ni48Si24, with its lowest 32 atoms held, in a cell of 1.05 nm² by 22.5 Å, with a dipole correction. Its k-mesh is 2×2 shifted for structures and 3×3 for energies, which are extrapolated from a Gaussian smearing of 0.2 eV. Each energy had a search for lower electronic states. rev-vdW-DF2's also tested for a magnet, and the other methods have spin only where it found one. Wavenumbers are with the slab held still, so by the reduced mass the stretch of a bond to one of its atoms is too low, by up to about half where that atom is much the lighter. Reactants and products are each at their lowest found, and apart, from runs that aren't among those timed here. Free molecules and solids were relaxed in rev-vdW-DF2 too, in cells and meshes of their own, and each method has one cutoff for them and the slab. Atoms count as bonded within 1.22 times the sum of their covalent radii plus 0.1 Å, and hollows of different stacking aren't told apart.", "search": "The learned potential PET-MAD began 18 scans and 40 guesses with the bonds half made, and refined the lowest, which it also tried at 24 other places. Another learned potential climbed from 32 copies of the lowest tops. DFT tried 2 of the lowest paths, and a lower one may exist. Moves between sites and conformers are taken to be faster than the step. One calculator jumped between all these structures, which is the likely cause of any warning on its trajectory's energy.", "known_errors": ["Against 15 barriers of small molecules on Ru, Rh, Ir and NiAl, derived from measurements (three are those of functionals that match molecular beams, one of them RPBE), the mean absolute error was 0.41 eV (46% of the mean size) in rev-vdW-DF2, 0.50 (55%) in r²SCAN+rVV10, 0.35 (39%) in optB88-vdW and 0.16 (18%) in RPBE. On average rev-vdW-DF2 put the 7 from the gas 0.56 eV (77%) too low, the 5 splittings on the surface 0.29 eV (31%) too low and the 3 recombinations 0.28 eV (22%) too high. In rev-vdW-DF2, 29 differences between them of over 0.2 eV (0.87 on average) were 58% off, and 86% had the right sign. So rev-vdW-DF2 missed our pass mark (0.2 eV and 25%, with differences under 50% off and 85% right in sign). RPBE met it. Trends between faces are barely tested. No measured case had a halogen, a precursor or a large ligand, or was on Mo or a silicide.", "A random 162 steps were searched again on PET-MAD alone, about three times as hard and from another seed. In rev-vdW-DF2 its top was over 0.1 eV lower (about 14% of a typical barrier) in 24, and that much higher in 11. Only 10 of the lower ones were converged saddles that lead to the products, and those were at most 0.5 eV lower.", "As a test of the program alone, VASP made r²SCAN+rVV10 single points on the same structures for 1099 steps of smaller fragments without spin. Its barriers differed from our DFT code's by a mean 0.004 eV (0.6% of their mean size), and by at most 0.03."], "outcome": "The top is a saddle that was converged on DFT's forces, with a negative curvature along its mode. DFT relaxations from its two sides gave the structures before and after it. Those could stop at 0.05 eV/Å, so either may be a shelf and no true minimum.", "top_above_the_reactants_eV": {"rev-vdW-DF2": 0.1, "r²SCAN+rVV10": 0.17, "optB88-vdW": 0.09, "RPBE": 0.09, "range": "0.08 eV, 71% of their mean size (0.08 eV without RPBE)"}, "top_above_the_free_molecule_eV": {"rev-vdW-DF2": -2.6, "r²SCAN+rVV10": -3.04, "optB88-vdW": -2.47, "RPBE": -1.78, "range": "1.26 eV, 51% of their mean size (0.57 eV without RPBE)", "signs": "agree"}, "reaction_energy_eV": {"rev-vdW-DF2": -0.13, "r²SCAN+rVV10": -0.01, "optB88-vdW": -0.16, "RPBE": -0.35, "range": "0.34 eV, 209% of their mean size (0.15 eV without RPBE)", "signs": "too near zero to tell"}, "rates": {"about": "By transition-state theory, at kT/h over the highest in free energy of the top and the two sides, with no tunnelling, diffusion or count of equivalent paths. Where two fragments meet, a constant is per site, and is to be multiplied by both coverages. The adsorbate's atoms vibrate harmonically on a rigid slab, with imaginary modes and those under 50 cm⁻¹ raised to that, which understates the entropy of what is loosely bound.", "°C": [200, 300, 400], "forward": {"rev-vdW-DF2_zero_point_change_to_the_top_eV": -0.01, "rev-vdW-DF2_prefactor_over_the_top_at_300_°C_per_s": "3.8e+12", "log10_rate_constant_per_s": {"rev-vdW-DF2": [11.6, 11.8, 11.9], "r²SCAN+rVV10": [10.9, 11.2, 11.4], "optB88-vdW": [11.8, 11.9, 12.0], "RPBE": [11.7, 11.9, 12.0], "range": [0.9, 0.7, 0.6], "range_without_RPBE": [0.9, 0.7, 0.6]}}, "backward": {"rev-vdW-DF2_zero_point_change_to_the_top_eV": 0.0, "rev-vdW-DF2_prefactor_over_the_top_at_300_°C_per_s": "2.3e+12", "log10_rate_constant_per_s": {"rev-vdW-DF2": [9.9, 10.3, 10.6], "r²SCAN+rVV10": [10.5, 10.8, 11.1], "optB88-vdW": [9.8, 10.2, 10.5], "RPBE": [7.7, 8.6, 9.1], "range": [2.8, 2.2, 2.0], "range_without_RPBE": [0.7, 0.6, 0.6]}}, "from_the_gas": {"about": "Of an ideal gas that is trapped at every collision, and then either leaves or takes this step, on 15 sites a nm².", "collisions_per_site_and_s_at_10_Pa": [8100.0, 7400.0, 6800.0], "log10_chance_per_collision": {"rev-vdW-DF2": [0.0, 0.0, 0.0], "r²SCAN+rVV10": [0.0, 0.0, 0.0], "optB88-vdW": [0.0, 0.0, 0.0], "RPBE": [0.0, 0.0, 0.0], "range": [0.0, 0.0, 0.0], "range_without_RPBE": [0.0, 0.0, 0.0]}}}, "in_rev-vdW-DF2": {"apart": {"SiCl2*": "Si to 3 Ni; Cl to 1 Ni", "Cl*": "Cl to 2 Ni", "SiCl*": "Si to 4 Ni and 1 Si"}, "along_the_path": {"before": {"eV_against_the_top_on_the_structures_mesh": -0.02, "parting_Si2–Cl3_Å": 2.38, "bonded": "Si to 2 Ni and 1 Si; Cl to 2 Ni"}, "top": {"eV_against_the_top_on_the_structures_mesh": 0.0, "parting_Si2–Cl3_Å": 2.75, "bonded": "Si to 2 Ni and 1 Si; Cl to 2 Ni"}, "after": {"eV_against_the_top_on_the_structures_mesh": -0.13, "parting_Si2–Cl3_Å": 4.1, "bonded": "Si to 4 Ni and 3 Si; Cl to 2 Ni"}}, "at_the_top": {"bonds_to_the_slab_Å": {"Si2–Ni(s)": [2.23, 2.23], "Si2–Si(s)": [2.53], "Cl3–Ni(s)": [2.34, 2.34]}, "own_bonds_Å": {"Cl1–Si2": 2.07}, "bader_charge_e": -0.07, "bader_charges_e": {"Cl1": -0.71, "Si2": 1.15, "Cl3": -0.52}, "work_function_eV": {"clean": 4.95, "with_it": 5.24}, "d_band_centre_of_the_bonded_atoms_when_clean_eV": -1.48, "largest_move_of_a_slab_atom_Å": 0.66, "wavenumbers_cm-1": "68i 49 65 124 142 182 218 277 534", "structure_Å": "Cl1 0.00 0.00 2.71; Si2 -0.58 -0.61 0.82; Cl3 -2.36 -2.49 1.75; Si(s) -1.53 -1.62 -1.29; Ni(s) 0.66 -1.88 -0.53; Ni(s) -1.91 0.56 -0.53; Ni(s) -3.55 -1.41 0.06; Ni(s) -1.21 -3.62 0.06"}}, "notes": ["No barrier was sought between the gas and its adsorbed state."], "run_times": ["a search for a fragment's poses with the learned potential PET-MAD (75 atoms): 333 s on 16 vCPUs (AMD EPYC).", "a search for a step's saddles with the learned potential PET-MAD (75 atoms): 318 s on 16 vCPUs (AMD EPYC).", "rev-vdW-DF2 search for a saddle and its ends in our DFT code, with the learned potential PET-MAD choosing the steps (75 atoms): 380 s on 16 vCPUs (AMD EPYC).", "rev-vdW-DF2 relaxation of a slab in our DFT code (72 atoms): 23 s on 16 vCPUs (AMD EPYC).", "rev-vdW-DF2 single point on a slab in our DFT code, with a search for lower electronic states, 3 runs (72 to 75 atoms): 21 to 230 s each on 16 vCPUs (AMD EPYC).", "r²SCAN+rVV10 single point on a slab in our DFT code, with a search for lower electronic states, 2 runs (72 to 75 atoms): 89 to 168 s each on 16 vCPUs (AMD EPYC).", "optB88-vdW single point on a slab in our DFT code, with a search for lower electronic states, 2 runs (72 to 75 atoms): 32 to 47 s each on 16 vCPUs (AMD EPYC).", "RPBE single point on a slab in our DFT code, with a search for lower electronic states, 2 runs (72 to 75 atoms): 24 to 26 s each on 16 vCPUs (AMD EPYC).", "searches for saddles and their ends with a learned potential, and not DFT (75 atoms): 17 s on one shared H100.", "rev-vdW-DF2 force constants of an adsorbate by finite differences in our DFT code (75 atoms): 172 s on 16 vCPUs (AMD EPYC)."]}